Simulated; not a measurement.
{"material": "amorphous Er₂Hf₂O₇ on GaN", "family": "amorphous insulators on GaN and silicon carbide", "design": {"channel": "GaN", "host": "Hf", "guest": "Er", "share": 0.5, "nitrogen": 0}, "what": "one periodic stack of amorphous Er₂Hf₂O₇ and GaN(0001), with two interfaces", "formula": "Er18Ga120Hf18H18N120O72", "method": "Quenched from the melt with the learned potential PET-MAD, and partly relaxed in r²SCAN (our DFT code) with the channel's inner planes held. The barriers use this stack's line-up, HSE06 edges for the channel, and dielectric-dependent PBE0 edges for the vibrating glass. The channel is two mirrored halves, whose backs are capped with hydrogen and face each other across a gap.", "check_against_measurements": {"summary": "Barriers for holes were compared with 18 photoemission values from three groups, mostly of simple oxides on GaN. A change of insulator within one group's values was 0.63 eV off, against 1.03 eV for predicting no change, but among the metal oxides alone it was hardly better than predicting no change. Barriers for electrons failed the same check (1.6 eV off, no better than no change), and oxynitrides, the interface's own dipole and the other properties are unchecked.", "properties": {"barrier for holes": {"bar": "missed, with an error in a change of 0.63 eV, where 0.5 was allowed and predicting no change gives 1.03", "least_change_taken_as_resolved": "0.65 eV"}}, "failed": {"barrier for electrons": "an error in a change of 1.63 eV, against a bar of 0.50 and 1.60 for predicting no change"}}, "caveats": ["The learned potential treated Er as Y. DFT has Er with its 4f shell in the core, so the edges leave out any 4f levels.", "The hybrid's gaps of these glasses can miss those of real films by about 2 eV either way. Silica's is 9.9 eV against a measured 8.9 (Afanas'ev and Stesmans, 2000), and MgO's barriers on GaN are 2.3 eV for holes and 0.1 for electrons, against a measured 1.2 and 2.8 (Supardan and colleagues, 2019)."], "caution": "Some of these results are doubtful; see the notes after them.", "against_photoemission": "This very pair wasn't compared. In the check's HfO₂ on GaN, the barrier for holes is 0.31 eV above the median of 2 series of measurements (whose values span 1.3 eV). This design may miss by another amount.", "quench_ps": 13.8, "barriers_ev": {"electrons": 1.567, "holes": 1.325}, "r2scan_gap_at_one_k_point_ev": 2.313, "largest_force_left_ev_angstrom": 0.075, "structure_from_learned_potential": {"lattice_angstrom": [[9.567, 5.524, 0.0], [-9.567, 5.524, 0.0], [0.0, 0.0, 45.09]], "sites_fractional": [["Ga", 0.9971, 0.4939, 0.6238], ["Ga", 0.1671, 0.8277, 0.6238], ["Ga", 0.9968, 0.992, 0.6244], ["Ga", 0.1669, 0.3313, 0.6231], ["Ga", 0.336, 0.6622, 0.6231], ["Ga", 0.332, 0.1634, 0.6144], ["Ga", 0.4983, 0.4961, 0.6217], ["Ga", 0.6687, 0.8245, 0.6229], ["Ga", 0.5062, 0.994, 0.6228], ["Ga", 0.6504, 0.3152, 0.623], ["Ga", 0.8346, 0.6605, 0.6226], ["Ga", 0.8288, 0.1657, 0.6213], ["N", 0.1665, 0.662, 0.609], ["N", 0.3346, 0.9957, 0.6092], ["N", 0.1627, 0.1611, 0.6084], ["N", 0.3317, 0.4953, 0.6079], ["N", 0.5015, 0.8259, 0.6079], ["N", 0.4961, 0.3307, 0.6064], ["N", 0.6677, 0.6588, 0.6073], ["N", 0.8333, 0.9971, 0.6091], ["N", 0.6626, 0.1594, 0.6063], ["N", 0.8258, 0.4873, 0.6096], ["N", 0.0021, 0.8296, 0.6087], ["N", 0.0014, 0.3311, 0.6082], ["Ga", 0.1667, 0.6656, 0.5654], ["Ga", 0.3337, 0.9973, 0.5644], ["Ga", 0.164, 0.1661, 0.5642], ["Ga", 0.3331, 0.4997, 0.5648], ["Ga", 0.5004, 0.8319, 0.565], ["Ga", 0.5017, 0.3351, 0.5634], ["Ga", 0.6672, 0.6661, 0.5646], ["Ga", 0.8329, 0.9994, 0.5654], ["Ga", 0.6662, 0.1659, 0.5641], ["Ga", 0.8325, 0.4981, 0.5657], ["Ga", 0.0003, 0.833, 0.5653], ["Ga", 0.0002, 0.3337, 0.565], ["N", 0.0, 0.5, 0.5505], ["N", 0.1667, 0.8333, 0.5505], ["N", 0.0, 0.0, 0.5505], ["N", 0.1667, 0.3333, 0.5505], ["N", 0.3333, 0.6667, 0.5505], ["N", 0.3333, 0.1667, 0.5505], ["N", 0.5, 0.5, 0.5505], ["N", 0.6667, 0.8333, 0.5505], ["N", 0.5, 0.0, 0.5505], ["N", 0.6667, 0.3333, 0.5505], ["N", 0.8333, 0.6667, 0.5505], ["N", 0.8333, 0.1667, 0.5505], ["Ga", 0.0, 0.5, 0.5071], ["Ga", 0.1667, 0.8333, 0.5071], ["Ga", 0.0, 0.0, 0.5071], ["Ga", 0.1667, 0.3333, 0.5071], ["Ga", 0.3333, 0.6667, 0.5071], ["Ga", 0.3333, 0.1667, 0.5071], ["Ga", 0.5, 0.5, 0.5071], ["Ga", 0.6667, 0.8333, 0.5071], ["Ga", 0.5, 0.0, 0.5071], ["Ga", 0.6667, 0.3333, 0.5071], ["Ga", 0.8333, 0.6667, 0.5071], ["Ga", 0.8333, 0.1667, 0.5071], ["N", 0.1667, 0.6667, 0.4929], ["N", 0.3333, 1.0, 0.4929], ["N", 0.1667, 0.1667, 0.4929], ["N", 0.3333, 0.5, 0.4929], ["N", 0.5, 0.8333, 0.4929], ["N", 0.5, 0.3333, 0.4929], ["N", 0.6667, 0.6667, 0.4929], ["N", 0.8333, 1.0, 0.4929], ["N", 0.6667, 0.1667, 0.4929], ["N", 0.8333, 0.5, 0.4929], ["N", 0.0, 0.8333, 0.4929], ["N", 1.0, 0.3333, 0.4929], ["Ga", 0.1667, 0.6667, 0.4495], ["Ga", 0.3333, 1.0, 0.4495], ["Ga", 0.1667, 0.1667, 0.4495], ["Ga", 0.3333, 0.5, 0.4495], ["Ga", 0.5, 0.8333, 0.4495], ["Ga", 0.5, 0.3333, 0.4495], ["Ga", 0.6667, 0.6667, 0.4495], ["Ga", 0.8333, 1.0, 0.4495], ["Ga", 0.6667, 0.1667, 0.4495], ["Ga", 0.8333, 0.5, 0.4495], ["Ga", 0.0, 0.8333, 0.4495], ["Ga", 1.0, 0.3333, 0.4495], ["N", 0.0, 0.5, 0.4353], ["N", 0.1667, 0.8333, 0.4353], ["N", 0.0, 0.0, 0.4353], ["N", 0.1667, 0.3333, 0.4353], ["N", 0.3333, 0.6667, 0.4353], ["N", 0.3333, 0.1667, 0.4353], ["N", 0.5, 0.5, 0.4353], ["N", 0.6667, 0.8333, 0.4353], ["N", 0.5, 0.0, 0.4353], ["N", 0.6667, 0.3333, 0.4353], ["N", 0.8333, 0.6667, 0.4353], ["N", 0.8333, 0.1667, 0.4353], ["Ga", 0.0, 0.5, 0.3919], ["Ga", 0.1667, 0.8333, 0.3919], ["Ga", 0.0, 0.0, 0.3919], ["Ga", 0.1667, 0.3333, 0.3919], ["Ga", 0.3333, 0.6667, 0.3919], ["Ga", 0.3333, 0.1667, 0.3919], ["Ga", 0.5, 0.5, 0.3919], ["Ga", 0.6667, 0.8333, 0.3919], ["Ga", 0.5, 0.0, 0.3919], ["Ga", 0.6667, 0.3333, 0.3919], ["Ga", 0.8333, 0.6667, 0.3919], ["Ga", 0.8333, 0.1667, 0.3919], ["N", 0.1667, 0.6667, 0.3777], ["N", 0.3333, 1.0, 0.3777], ["N", 0.1667, 0.1667, 0.3777], ["N", 0.3333, 0.5, 0.3777], ["N", 0.5, 0.8333, 0.3777], ["N", 0.5, 0.3333, 0.3777], ["N", 0.6667, 0.6667, 0.3777], ["N", 0.8333, 1.0, 0.3777], ["N", 0.6667, 0.1667, 0.3777], ["N", 0.8333, 0.5, 0.3777], ["N", 0.0, 0.8333, 0.3777], ["N", 1.0, 0.3333, 0.3777], ["H", 0.3333, 1.0, 0.355], ["H", 0.1667, 0.1667, 0.355], ["H", 0.3333, 0.5, 0.355], ["H", 0.5, 0.8333, 0.355], ["H", 0.6667, 0.6667, 0.355], ["H", 0.6667, 0.1667, 0.355], ["H", 0.8333, 0.5, 0.355], ["H", 0.0, 0.8333, 0.355], ["H", 1.0, 0.3333, 0.355], ["Ga", 0.0019, 0.5021, 0.9991], ["Ga", 0.1715, 0.8419, 0.0003], ["Ga", 0.0043, 0.0089, 0.9987], ["Ga", 0.1696, 0.3423, 0.9992], ["Ga", 0.3398, 0.6806, 0.0006], ["Ga", 0.3373, 0.1774, 0.9995], ["Ga", 0.5056, 0.5077, 0.002], ["Ga", 0.6717, 0.8347, 0.0012], ["Ga", 0.5029, 0.0114, 0.0026], ["Ga", 0.6712, 0.3411, 0.9991], ["Ga", 0.8414, 0.6736, 0.9979], ["Ga", 0.8276, 0.1623, 0.9977], ["N", 0.1686, 0.6715, 0.0136], ["N", 0.3342, 0.0094, 0.015], ["N", 0.1705, 0.1759, 0.0133], ["N", 0.337, 0.5089, 0.0139], ["N", 0.5069, 0.8433, 0.0148], ["N", 0.5041, 0.3395, 0.014], ["N", 0.6736, 0.6694, 0.0147], ["N", 0.8367, 0.0038, 0.0142], ["N", 0.6712, 0.1765, 0.0147], ["N", 0.8374, 0.506, 0.0136], ["N", 0.0048, 0.8422, 0.0137], ["N", 0.9984, 0.3324, 0.0126], ["Ga", 0.1665, 0.667, 0.0573], ["Ga", 0.3329, 0.0011, 0.0579], ["Ga", 0.167, 0.1675, 0.057], ["Ga", 0.3334, 0.5008, 0.0575], ["Ga", 0.5011, 0.8344, 0.0579], ["Ga", 0.5008, 0.3335, 0.0575], ["Ga", 0.6685, 0.6672, 0.0578], ["Ga", 0.8343, 0.0012, 0.0573], ["Ga", 0.6683, 0.1687, 0.0576], ["Ga", 0.8338, 0.5011, 0.0569], ["Ga", 0.0003, 0.8345, 0.057], ["Ga", 0.9993, 0.3327, 0.0566], ["N", 0.0, 0.5, 0.0718], ["N", 0.1667, 0.8333, 0.0718], ["N", 0.0, 0.0, 0.0718], ["N", 0.1667, 0.3333, 0.0718], ["N", 0.3333, 0.6667, 0.0718], ["N", 0.3333, 0.1667, 0.0718], ["N", 0.5, 0.5, 0.0718], ["N", 0.6667, 0.8333, 0.0718], ["N", 0.5, 0.0, 0.0718], ["N", 0.6667, 0.3333, 0.0718], ["N", 0.8333, 0.6667, 0.0718], ["N", 0.8333, 0.1667, 0.0718], ["Ga", 0.0, 0.5, 0.1152], ["Ga", 0.1667, 0.8333, 0.1152], ["Ga", 0.0, 0.0, 0.1152], ["Ga", 0.1667, 0.3333, 0.1152], ["Ga", 0.3333, 0.6667, 0.1152], ["Ga", 0.3333, 0.1667, 0.1152], ["Ga", 0.5, 0.5, 0.1152], ["Ga", 0.6667, 0.8333, 0.1152], ["Ga", 0.5, 0.0, 0.1152], ["Ga", 0.6667, 0.3333, 0.1152], ["Ga", 0.8333, 0.6667, 0.1152], ["Ga", 0.8333, 0.1667, 0.1152], ["N", 0.1667, 0.6667, 0.1294], ["N", 0.3333, 1.0, 0.1294], ["N", 0.1667, 0.1667, 0.1294], ["N", 0.3333, 0.5, 0.1294], ["N", 0.5, 0.8333, 0.1294], ["N", 0.5, 0.3333, 0.1294], ["N", 0.6667, 0.6667, 0.1294], ["N", 0.8333, 1.0, 0.1294], ["N", 0.6667, 0.1667, 0.1294], ["N", 0.8333, 0.5, 0.1294], ["N", 0.0, 0.8333, 0.1294], ["N", 1.0, 0.3333, 0.1294], ["Ga", 0.1667, 0.6667, 0.1728], ["Ga", 0.3333, 1.0, 0.1728], ["Ga", 0.1667, 0.1667, 0.1728], ["Ga", 0.3333, 0.5, 0.1728], ["Ga", 0.5, 0.8333, 0.1728], ["Ga", 0.5, 0.3333, 0.1728], ["Ga", 0.6667, 0.6667, 0.1728], ["Ga", 0.8333, 1.0, 0.1728], ["Ga", 0.6667, 0.1667, 0.1728], ["Ga", 0.8333, 0.5, 0.1728], ["Ga", 0.0, 0.8333, 0.1728], ["Ga", 1.0, 0.3333, 0.1728], ["N", 0.0, 0.5, 0.187], ["N", 0.1667, 0.8333, 0.187], ["N", 0.0, 0.0, 0.187], ["N", 0.1667, 0.3333, 0.187], ["N", 0.3333, 0.6667, 0.187], ["N", 0.3333, 0.1667, 0.187], ["N", 0.5, 0.5, 0.187], ["N", 0.6667, 0.8333, 0.187], ["N", 0.5, 0.0, 0.187], ["N", 0.6667, 0.3333, 0.187], ["N", 0.8333, 0.6667, 0.187], ["N", 0.8333, 0.1667, 0.187], ["Ga", 0.0, 0.5, 0.2304], ["Ga", 0.1667, 0.8333, 0.2304], ["Ga", 0.0, 0.0, 0.2304], ["Ga", 0.1667, 0.3333, 0.2304], ["Ga", 0.3333, 0.6667, 0.2304], ["Ga", 0.3333, 0.1667, 0.2304], ["Ga", 0.5, 0.5, 0.2304], ["Ga", 0.6667, 0.8333, 0.2304], ["Ga", 0.5, 0.0, 0.2304], ["Ga", 0.6667, 0.3333, 0.2304], ["Ga", 0.8333, 0.6667, 0.2304], ["Ga", 0.8333, 0.1667, 0.2304], ["N", 0.1667, 0.6667, 0.2446], ["N", 0.3333, 1.0, 0.2446], ["N", 0.1667, 0.1667, 0.2446], ["N", 0.3333, 0.5, 0.2446], ["N", 0.5, 0.8333, 0.2446], ["N", 0.5, 0.3333, 0.2446], ["N", 0.6667, 0.6667, 0.2446], ["N", 0.8333, 1.0, 0.2446], ["N", 0.6667, 0.1667, 0.2446], ["N", 0.8333, 0.5, 0.2446], ["N", 0.0, 0.8333, 0.2446], ["N", 1.0, 0.3333, 0.2446], ["H", 0.3333, 1.0, 0.2672], ["H", 0.1667, 0.1667, 0.2672], ["H", 0.3333, 0.5, 0.2672], ["H", 0.5, 0.8333, 0.2672], ["H", 0.6667, 0.6667, 0.2672], ["H", 0.6667, 0.1667, 0.2672], ["H", 0.8333, 0.5, 0.2672], ["H", 0.0, 0.8333, 0.2672], ["H", 1.0, 0.3333, 0.2672], ["O", 0.5447, 0.2651, 0.8394], ["O", 0.7824, 0.0128, 0.8391], ["O", 0.3524, 0.1873, 0.7734], ["Hf", 0.1686, 0.6461, 0.6883], ["O", 0.4702, 0.9429, 0.8483], ["O", 0.3621, 0.3958, 0.9077], ["O", 0.5851, 0.2528, 0.6606], ["O", 0.1945, 0.8583, 0.9592], ["O", 0.0032, 0.9968, 0.6652], ["O", 0.1763, 0.8631, 0.7852], ["Hf", 0.9536, 0.1426, 0.8084], ["Er", 0.2521, 0.7618, 0.7575], ["O", 0.4334, 0.8008, 0.7892], ["O", 0.6831, 0.4656, 0.7095], ["Hf", 0.5003, 0.1188, 0.8704], ["O", 0.9938, 0.7799, 0.8434], ["Er", 0.5322, 0.3267, 0.7423], ["Er", 0.7748, 0.3411, 0.6887], ["O", 0.3349, 0.6459, 0.6645], ["O", 0.5098, 0.6229, 0.7106], ["O", 0.1814, 0.8261, 0.6651], ["O", 0.4911, 0.4829, 0.6625], ["Er", 0.5035, 0.5546, 0.87], ["O", 0.1892, 0.0173, 0.9108], ["Hf", 0.6727, 0.6198, 0.6881], ["Hf", 0.3649, 0.7621, 0.874], ["O", 0.7681, 0.9783, 0.7846], ["O", 0.8272, 0.719, 0.7863], ["O", 0.9897, 0.2903, 0.9036], ["Hf", 0.5375, 0.3811, 0.9308], ["O", 0.994, 0.4955, 0.9583], ["O", 0.1771, 0.6772, 0.892], ["Er", 0.7144, 0.1157, 0.7516], ["O", 0.7373, 0.9443, 0.9044], ["O", 0.9906, 0.9639, 0.7638], ["Hf", 0.5957, 0.9297, 0.8161], ["O", 0.444, 0.6757, 0.902], ["O", 0.4826, 0.2046, 0.9085], ["Hf", 0.0179, 0.8609, 0.8014], ["O", 0.8456, 0.667, 0.6633], ["Er", 0.0398, 0.6794, 0.9318], ["O", 0.253, 0.5852, 0.8447], ["Hf", 0.0927, 0.9558, 0.8707], ["O", 0.612, 0.1003, 0.7966], ["Hf", 0.8496, 0.1116, 0.8784], ["O", 0.3684, 0.702, 0.9595], ["Er", 0.5355, 0.8237, 0.6926], ["O", 0.7071, 0.1811, 0.882], ["O", 0.5141, 0.7333, 0.8405], ["Hf", 0.3428, 0.0251, 0.9361], ["O", 0.3484, 0.3202, 0.7214], ["O", 0.0775, 0.6892, 0.7211], ["Er", 0.8511, 0.8582, 0.9323], ["O", 0.8737, 0.699, 0.9578], ["O", 0.1362, 0.2471, 0.7846], ["Hf", 0.6425, 0.5679, 0.8025], ["O", 0.6751, 0.8189, 0.9607], ["O", 0.9487, 0.7776, 0.8981], ["O", 0.9995, 0.5049, 0.6652], ["O", 0.8852, 0.4888, 0.8422], ["Er", 0.043, 0.4636, 0.8682], ["Er", 0.8355, 0.3198, 0.9319], ["Er", 0.327, 0.2147, 0.8188], ["O", 0.8747, 0.2753, 0.7219], ["O", 0.3484, 0.1975, 0.9573], ["O", 0.6702, 0.7898, 0.6625], ["O", 0.6955, 0.612, 0.8445], ["O", 0.0084, 0.0646, 0.8867], ["O", 0.0731, 0.0424, 0.8253], ["O", 0.0746, 0.2053, 0.7265], ["Er", 0.7396, 0.3129, 0.8144], ["O", 0.1935, 0.3724, 0.9576], ["Er", 0.0178, 0.8369, 0.6957], ["O", 0.4921, 0.0262, 0.9623], ["Er", 0.1452, 0.1934, 0.9257], ["O", 0.8895, 0.2643, 0.7848], ["O", 0.8259, 0.1964, 0.661], ["Er", 0.0676, 0.37, 0.7521], ["O", 0.4191, 0.936, 0.9044], ["Hf", 0.7638, 0.8312, 0.7555], ["O", 0.4272, 0.4587, 0.8207], ["O", 0.2033, 0.5119, 0.7141], ["Er", 0.968, 0.1584, 0.6859], ["Er", 0.5818, 0.9207, 0.9373], ["O", 0.2073, 0.559, 0.7785], ["O", 0.7821, 0.1338, 0.9578], ["Hf", 0.3641, 0.6077, 0.8067], ["Hf", 0.8424, 0.6058, 0.8709], ["O", 0.8986, 0.502, 0.9005], ["O", 0.5039, 0.9636, 0.6624], ["O", 0.9814, 0.2648, 0.843], ["O", 0.1712, 0.3221, 0.6642], ["O", 0.2078, 0.0179, 0.716], ["O", 0.5732, 0.1685, 0.7236], ["O", 0.3613, 0.8393, 0.7144], ["O", 0.0086, 0.0345, 0.9577], ["O", 0.671, 0.3591, 0.9572], ["Hf", 0.333, 0.4534, 0.6934], ["Hf", 0.3584, 0.5385, 0.9394], ["O", 0.6524, 0.5236, 0.8992], ["O", 0.5011, 0.5091, 0.9596], ["O", 0.703, 0.9387, 0.727], ["O", 0.2925, 0.0625, 0.8555], ["Hf", 0.1812, 0.1326, 0.7475], ["Er", 0.4008, 0.0375, 0.6918], ["O", 0.6574, 0.4143, 0.7839], ["O", 0.8129, 0.7653, 0.7182], ["O", 0.5748, 0.667, 0.7768]]}, "structure_after_r2scan": {"lattice_angstrom": [[9.567, 5.524, 0.0], [-9.567, 5.524, 0.0], [0.0, 0.0, 45.09]], "sites_fractional": [["Ga", 0.9961, 0.4935, 0.6241], ["Ga", 0.1663, 0.828, 0.6242], ["Ga", 0.9964, 0.9921, 0.6248], ["Ga", 0.1669, 0.3315, 0.6229], ["Ga", 0.3351, 0.6623, 0.6236], ["Ga", 0.3327, 0.164, 0.6151], ["Ga", 0.4974, 0.4956, 0.6223], ["Ga", 0.6676, 0.8242, 0.6236], ["Ga", 0.5051, 0.9943, 0.6239], ["Ga", 0.6525, 0.3172, 0.623], ["Ga", 0.8337, 0.6605, 0.6231], ["Ga", 0.828, 0.1657, 0.6217], ["N", 0.1658, 0.662, 0.6095], ["N", 0.3341, 0.9954, 0.6095], ["N", 0.1628, 0.1611, 0.6087], ["N", 0.3319, 0.496, 0.6082], ["N", 0.5009, 0.8264, 0.6085], ["N", 0.4967, 0.3312, 0.6066], ["N", 0.667, 0.6589, 0.6079], ["N", 0.8326, 0.9967, 0.6095], ["N", 0.6616, 0.1589, 0.6067], ["N", 0.827, 0.4891, 0.6096], ["N", 0.0013, 0.8296, 0.6091], ["N", 0.0009, 0.3313, 0.6083], ["Ga", 0.1665, 0.6655, 0.5657], ["Ga", 0.3337, 0.9973, 0.5647], ["Ga", 0.164, 0.166, 0.5645], ["Ga", 0.3332, 0.5, 0.565], ["Ga", 0.5005, 0.8322, 0.5654], ["Ga", 0.5017, 0.3353, 0.5636], ["Ga", 0.667, 0.6661, 0.565], ["Ga", 0.8328, 0.9993, 0.5657], ["Ga", 0.666, 0.1656, 0.5644], ["Ga", 0.8326, 0.4985, 0.5657], ["Ga", 0.0001, 0.833, 0.5655], ["Ga", 0.0001, 0.3337, 0.5651], ["N", 0.0, 0.5, 0.5505], ["N", 0.1667, 0.8333, 0.5505], ["N", 0.0, 0.0, 0.5505], ["N", 0.1667, 0.3333, 0.5505], ["N", 0.3333, 0.6667, 0.5505], ["N", 0.3333, 0.1667, 0.5505], ["N", 0.5, 0.5, 0.5505], ["N", 0.6667, 0.8333, 0.5505], ["N", 0.5, 0.0, 0.5505], ["N", 0.6667, 0.3333, 0.5505], ["N", 0.8333, 0.6667, 0.5505], ["N", 0.8333, 0.1667, 0.5505], ["Ga", 0.0, 0.5, 0.5071], ["Ga", 0.1667, 0.8333, 0.5071], ["Ga", 0.0, 0.0, 0.5071], ["Ga", 0.1667, 0.3333, 0.5071], ["Ga", 0.3333, 0.6667, 0.5071], ["Ga", 0.3333, 0.1667, 0.5071], ["Ga", 0.5, 0.5, 0.5071], ["Ga", 0.6667, 0.8333, 0.5071], ["Ga", 0.5, 0.0, 0.5071], ["Ga", 0.6667, 0.3333, 0.5071], ["Ga", 0.8333, 0.6667, 0.5071], ["Ga", 0.8333, 0.1667, 0.5071], ["N", 0.1667, 0.6667, 0.4929], ["N", 0.3333, 1.0, 0.4929], ["N", 0.1667, 0.1667, 0.4929], ["N", 0.3333, 0.5, 0.4929], ["N", 0.5, 0.8333, 0.4929], ["N", 0.5, 0.3333, 0.4929], ["N", 0.6667, 0.6667, 0.4929], ["N", 0.8333, 1.0, 0.4929], ["N", 0.6667, 0.1667, 0.4929], ["N", 0.8333, 0.5, 0.4929], ["N", 0.0, 0.8333, 0.4929], ["N", 1.0, 0.3333, 0.4929], ["Ga", 0.1667, 0.6667, 0.4495], ["Ga", 0.3333, 1.0, 0.4495], ["Ga", 0.1667, 0.1667, 0.4495], ["Ga", 0.3333, 0.5, 0.4495], ["Ga", 0.5, 0.8333, 0.4495], ["Ga", 0.5, 0.3333, 0.4495], ["Ga", 0.6667, 0.6667, 0.4495], ["Ga", 0.8333, 1.0, 0.4495], ["Ga", 0.6667, 0.1667, 0.4495], ["Ga", 0.8333, 0.5, 0.4495], ["Ga", 0.0, 0.8333, 0.4495], ["Ga", 1.0, 0.3333, 0.4495], ["N", 0.0, 0.5, 0.4353], ["N", 0.1667, 0.8333, 0.4353], ["N", 0.0, 0.0, 0.4353], ["N", 0.1667, 0.3333, 0.4353], ["N", 0.3333, 0.6667, 0.4353], ["N", 0.3333, 0.1667, 0.4353], ["N", 0.5, 0.5, 0.4353], ["N", 0.6667, 0.8333, 0.4353], ["N", 0.5, 0.0, 0.4353], ["N", 0.6667, 0.3333, 0.4353], ["N", 0.8333, 0.6667, 0.4353], ["N", 0.8333, 0.1667, 0.4353], ["Ga", 0.0, 0.5, 0.3919], ["Ga", 0.1667, 0.8333, 0.3919], ["Ga", 0.0, 0.0, 0.3919], ["Ga", 0.1667, 0.3333, 0.3919], ["Ga", 0.3333, 0.6667, 0.3919], ["Ga", 0.3333, 0.1667, 0.3919], ["Ga", 0.5, 0.5, 0.3919], ["Ga", 0.6667, 0.8333, 0.3919], ["Ga", 0.5, 0.0, 0.3919], ["Ga", 0.6667, 0.3333, 0.3919], ["Ga", 0.8333, 0.6667, 0.3919], ["Ga", 0.8333, 0.1667, 0.3919], ["N", 0.1667, 0.6667, 0.3777], ["N", 0.3333, 1.0, 0.3777], ["N", 0.1667, 0.1667, 0.3777], ["N", 0.3333, 0.5, 0.3777], ["N", 0.5, 0.8333, 0.3777], ["N", 0.5, 0.3333, 0.3777], ["N", 0.6667, 0.6667, 0.3777], ["N", 0.8333, 1.0, 0.3777], ["N", 0.6667, 0.1667, 0.3777], ["N", 0.8333, 0.5, 0.3777], ["N", 0.0, 0.8333, 0.3777], ["N", 1.0, 0.3333, 0.3777], ["H", 0.3333, 1.0, 0.355], ["H", 0.1667, 0.1667, 0.355], ["H", 0.3333, 0.5, 0.355], ["H", 0.5, 0.8333, 0.355], ["H", 0.6667, 0.6667, 0.355], ["H", 0.6667, 0.1667, 0.355], ["H", 0.8333, 0.5, 0.355], ["H", 0.0, 0.8333, 0.355], ["H", 1.0, 0.3333, 0.355], ["Ga", 0.0011, 0.5039, 0.9986], ["Ga", 0.1697, 0.8395, 0.0005], ["Ga", 0.0024, 0.0077, 0.9988], ["Ga", 0.1684, 0.3408, 0.9989], ["Ga", 0.3355, 0.6762, 0.0008], ["Ga", 0.3349, 0.1748, 0.9995], ["Ga", 0.5033, 0.5068, 0.0013], ["Ga", 0.6673, 0.8362, 0.9997], ["Ga", 0.5017, 0.0084, 0.0024], ["Ga", 0.6694, 0.3401, 0.9984], ["Ga", 0.8398, 0.6728, 0.9981], ["Ga", 0.8289, 0.1658, 0.9978], ["N", 0.1662, 0.6704, 0.0141], ["N", 0.3336, 0.008, 0.0148], ["N", 0.1688, 0.1744, 0.0133], ["N", 0.3352, 0.5061, 0.0142], ["N", 0.5033, 0.8405, 0.0147], ["N", 0.5025, 0.3388, 0.0136], ["N", 0.6715, 0.6712, 0.0136], ["N", 0.8344, 0.004, 0.0137], ["N", 0.6698, 0.1756, 0.0143], ["N", 0.8352, 0.5049, 0.0134], ["N", 0.0035, 0.8414, 0.0137], ["N", 0.9988, 0.3345, 0.0124], ["Ga", 0.1661, 0.6667, 0.0574], ["Ga", 0.3329, 0.001, 0.0578], ["Ga", 0.1667, 0.1675, 0.057], ["Ga", 0.3332, 0.5004, 0.0575], ["Ga", 0.5008, 0.8341, 0.0578], ["Ga", 0.5007, 0.3336, 0.0573], ["Ga", 0.6682, 0.6677, 0.0572], ["Ga", 0.8337, 0.0009, 0.0569], ["Ga", 0.6681, 0.1687, 0.0574], ["Ga", 0.8335, 0.5008, 0.0568], ["Ga", 0.0001, 0.8344, 0.057], ["Ga", 0.9995, 0.3332, 0.0565], ["N", 0.0, 0.5, 0.0718], ["N", 0.1667, 0.8333, 0.0718], ["N", 0.0, 0.0, 0.0718], ["N", 0.1667, 0.3333, 0.0718], ["N", 0.3333, 0.6667, 0.0718], ["N", 0.3333, 0.1667, 0.0718], ["N", 0.5, 0.5, 0.0718], ["N", 0.6667, 0.8333, 0.0718], ["N", 0.5, 0.0, 0.0718], ["N", 0.6667, 0.3333, 0.0718], ["N", 0.8333, 0.6667, 0.0718], ["N", 0.8333, 0.1667, 0.0718], ["Ga", 0.0, 0.5, 0.1152], ["Ga", 0.1667, 0.8333, 0.1152], ["Ga", 0.0, 0.0, 0.1152], ["Ga", 0.1667, 0.3333, 0.1152], ["Ga", 0.3333, 0.6667, 0.1152], ["Ga", 0.3333, 0.1667, 0.1152], ["Ga", 0.5, 0.5, 0.1152], ["Ga", 0.6667, 0.8333, 0.1152], ["Ga", 0.5, 0.0, 0.1152], ["Ga", 0.6667, 0.3333, 0.1152], ["Ga", 0.8333, 0.6667, 0.1152], ["Ga", 0.8333, 0.1667, 0.1152], ["N", 0.1667, 0.6667, 0.1294], ["N", 0.3333, 1.0, 0.1294], ["N", 0.1667, 0.1667, 0.1294], ["N", 0.3333, 0.5, 0.1294], ["N", 0.5, 0.8333, 0.1294], ["N", 0.5, 0.3333, 0.1294], ["N", 0.6667, 0.6667, 0.1294], ["N", 0.8333, 1.0, 0.1294], ["N", 0.6667, 0.1667, 0.1294], ["N", 0.8333, 0.5, 0.1294], ["N", 0.0, 0.8333, 0.1294], ["N", 1.0, 0.3333, 0.1294], ["Ga", 0.1667, 0.6667, 0.1728], ["Ga", 0.3333, 1.0, 0.1728], ["Ga", 0.1667, 0.1667, 0.1728], ["Ga", 0.3333, 0.5, 0.1728], ["Ga", 0.5, 0.8333, 0.1728], ["Ga", 0.5, 0.3333, 0.1728], ["Ga", 0.6667, 0.6667, 0.1728], ["Ga", 0.8333, 1.0, 0.1728], ["Ga", 0.6667, 0.1667, 0.1728], ["Ga", 0.8333, 0.5, 0.1728], ["Ga", 0.0, 0.8333, 0.1728], ["Ga", 1.0, 0.3333, 0.1728], ["N", 0.0, 0.5, 0.187], ["N", 0.1667, 0.8333, 0.187], ["N", 0.0, 0.0, 0.187], ["N", 0.1667, 0.3333, 0.187], ["N", 0.3333, 0.6667, 0.187], ["N", 0.3333, 0.1667, 0.187], ["N", 0.5, 0.5, 0.187], ["N", 0.6667, 0.8333, 0.187], ["N", 0.5, 0.0, 0.187], ["N", 0.6667, 0.3333, 0.187], ["N", 0.8333, 0.6667, 0.187], ["N", 0.8333, 0.1667, 0.187], ["Ga", 0.0, 0.5, 0.2304], ["Ga", 0.1667, 0.8333, 0.2304], ["Ga", 0.0, 0.0, 0.2304], ["Ga", 0.1667, 0.3333, 0.2304], ["Ga", 0.3333, 0.6667, 0.2304], ["Ga", 0.3333, 0.1667, 0.2304], ["Ga", 0.5, 0.5, 0.2304], ["Ga", 0.6667, 0.8333, 0.2304], ["Ga", 0.5, 0.0, 0.2304], ["Ga", 0.6667, 0.3333, 0.2304], ["Ga", 0.8333, 0.6667, 0.2304], ["Ga", 0.8333, 0.1667, 0.2304], ["N", 0.1667, 0.6667, 0.2446], ["N", 0.3333, 1.0, 0.2446], ["N", 0.1667, 0.1667, 0.2446], ["N", 0.3333, 0.5, 0.2446], ["N", 0.5, 0.8333, 0.2446], ["N", 0.5, 0.3333, 0.2446], ["N", 0.6667, 0.6667, 0.2446], ["N", 0.8333, 1.0, 0.2446], ["N", 0.6667, 0.1667, 0.2446], ["N", 0.8333, 0.5, 0.2446], ["N", 0.0, 0.8333, 0.2446], ["N", 1.0, 0.3333, 0.2446], ["H", 0.3333, 1.0, 0.2672], ["H", 0.1667, 0.1667, 0.2672], ["H", 0.3333, 0.5, 0.2672], ["H", 0.5, 0.8333, 0.2672], ["H", 0.6667, 0.6667, 0.2672], ["H", 0.6667, 0.1667, 0.2672], ["H", 0.8333, 0.5, 0.2672], ["H", 0.0, 0.8333, 0.2672], ["H", 1.0, 0.3333, 0.2672], ["O", 0.5499, 0.2565, 0.8399], ["O", 0.7785, 0.0208, 0.8395], ["O", 0.3472, 0.1857, 0.7738], ["Hf", 0.164, 0.6447, 0.6887], ["O", 0.4714, 0.9405, 0.8487], ["O", 0.3579, 0.3833, 0.9075], ["O", 0.5944, 0.2621, 0.661], ["O", 0.1908, 0.8511, 0.9596], ["O", 0.9994, 0.9957, 0.6658], ["O", 0.1666, 0.8492, 0.7856], ["Hf", 0.9489, 0.1457, 0.8077], ["Er", 0.2449, 0.7529, 0.7578], ["O", 0.4248, 0.7963, 0.7893], ["O", 0.6802, 0.4609, 0.7104], ["Hf", 0.501, 0.1125, 0.8716], ["O", 0.9863, 0.7834, 0.843], ["Er", 0.5299, 0.3199, 0.7425], ["Er", 0.7757, 0.3402, 0.6887], ["O", 0.3316, 0.6469, 0.665], ["O", 0.5048, 0.6205, 0.7107], ["O", 0.1764, 0.8258, 0.6659], ["O", 0.4863, 0.4797, 0.6631], ["Er", 0.4925, 0.5436, 0.8692], ["O", 0.183, 0.0009, 0.9113], ["Hf", 0.6693, 0.6152, 0.689], ["Hf", 0.36, 0.7569, 0.8736], ["O", 0.7677, 0.9768, 0.7848], ["O", 0.821, 0.719, 0.7872], ["O", 0.9871, 0.3085, 0.9013], ["Hf", 0.5332, 0.3783, 0.9298], ["O", 0.9929, 0.5039, 0.9577], ["O", 0.1712, 0.6808, 0.8909], ["Er", 0.7078, 0.1104, 0.7512], ["O", 0.7614, 0.9494, 0.9032], ["O", 0.9876, 0.9622, 0.7625], ["Hf", 0.592, 0.9262, 0.8159], ["O", 0.4294, 0.6584, 0.9001], ["O", 0.4756, 0.1974, 0.909], ["Hf", 0.0154, 0.8633, 0.8006], ["O", 0.8424, 0.6666, 0.6639], ["Er", 0.0348, 0.684, 0.9306], ["O", 0.2453, 0.5843, 0.8438], ["Hf", 0.0923, 0.9585, 0.8704], ["O", 0.6093, 0.0968, 0.796], ["Hf", 0.8631, 0.123, 0.8784], ["O", 0.3454, 0.6788, 0.9603], ["Er", 0.5288, 0.8183, 0.6928], ["O", 0.6985, 0.16, 0.8908], ["O", 0.5079, 0.7267, 0.84], ["Hf", 0.3411, 0.0145, 0.9363], ["O", 0.3526, 0.3208, 0.7222], ["O", 0.0726, 0.6888, 0.7213], ["Er", 0.8464, 0.8539, 0.9334], ["O", 0.8696, 0.6968, 0.9578], ["O", 0.1233, 0.246, 0.7819], ["Hf", 0.6375, 0.5641, 0.8024], ["O", 0.6698, 0.8357, 0.9589], ["O", 0.9395, 0.7802, 0.8979], ["O", 0.9937, 0.5025, 0.6657], ["O", 0.8735, 0.4862, 0.8415], ["Er", 0.0369, 0.4709, 0.8668], ["Er", 0.8403, 0.3326, 0.9308], ["Er", 0.3362, 0.2101, 0.8195], ["O", 0.8681, 0.2668, 0.7219], ["O", 0.3396, 0.1863, 0.9572], ["O", 0.6641, 0.788, 0.6633], ["O", 0.6852, 0.6093, 0.8444], ["O", 0.0327, 0.0904, 0.8853], ["O", 0.0794, 0.0489, 0.824], ["O", 0.0842, 0.2169, 0.7242], ["Er", 0.7387, 0.3121, 0.8124], ["O", 0.1903, 0.36, 0.9572], ["Er", 0.0139, 0.8358, 0.6961], ["O", 0.4933, 0.0215, 0.9621], ["Er", 0.1575, 0.1836, 0.9271], ["O", 0.8814, 0.263, 0.7836], ["O", 0.8264, 0.1969, 0.6614], ["Er", 0.0598, 0.366, 0.7514], ["O", 0.4211, 0.9309, 0.9047], ["Hf", 0.7575, 0.8273, 0.7556], ["O", 0.4205, 0.4488, 0.8214], ["O", 0.1991, 0.5116, 0.7146], ["Er", 0.9714, 0.1619, 0.6849], ["Er", 0.6194, 0.9695, 0.9332], ["O", 0.2002, 0.5535, 0.7778], ["O", 0.7918, 0.1502, 0.9573], ["Hf", 0.3578, 0.6031, 0.8062], ["Hf", 0.8357, 0.6091, 0.8701], ["O", 0.8945, 0.508, 0.8997], ["O", 0.4984, 0.9627, 0.6636], ["O", 0.9741, 0.2719, 0.8417], ["O", 0.1687, 0.3224, 0.6641], ["O", 0.2028, 0.0153, 0.7161], ["O", 0.5651, 0.1602, 0.7246], ["O", 0.355, 0.8337, 0.715], ["O", 0.0061, 0.0278, 0.9576], ["O", 0.6673, 0.357, 0.9566], ["Hf", 0.3283, 0.4498, 0.6945], ["Hf", 0.3501, 0.5323, 0.9383], ["O", 0.6448, 0.5199, 0.8983], ["O", 0.4961, 0.506, 0.9589], ["O", 0.6866, 0.9287, 0.7283], ["O", 0.2944, 0.0596, 0.8564], ["Hf", 0.179, 0.1358, 0.7472], ["Er", 0.3918, 0.0257, 0.6942], ["O", 0.6512, 0.4083, 0.7838], ["O", 0.8098, 0.763, 0.7185], ["O", 0.5669, 0.6621, 0.7774]]}, "definitions": "The barrier for holes is the channel's valence edge less the insulator's, and that for electrons is the insulator's conduction edge less the channel's. By our own rule, the glass's valence edge passes over one filled level for every 20 anions, which in oxides usually puts it 0.2 to 0.7 eV under the highest, and with nitrogen can put it further. Its conduction edge passes over up to as many empty levels that are spread over fewer than ten atoms.", "notes_on_the_results": {"known_limit": "Against 12 measured cases on GaN and SiC, ten of this method's conduction edges were within about 0.8 eV, as often high as low. MgO's was about 3 eV too low, and that of an oxide of Al and Ti 1.5 eV too high. So a change in the barrier for electrons between insulators was no better than predicting none. Where our DFT code holds a lanthanide's 4f shell in the core, it uses pslibrary's PAW files with an added f projector. That projector was set by agreement with VASP, so a repeat in VASP isn't wholly independent. "}, "run_times": ["r²SCAN and HSE06 on the channel's crystal in our DFT code (4 atoms): 11 s on 16 vCPUs (Intel Xeon).", "melt, quench and vibrations of the glass with PET-MAD, 6 runs (99 atoms): 1,912 to 2,862 s each on 4 vCPUs (AMD EPYC).", "r²SCAN relaxation of the glass in our DFT code, 6 runs (99 atoms): 216 to 618 s each on 16 vCPUs (AMD EPYC, Intel Xeon).", "levels of the glass in our DFT code, once with HSE06 and twice with dielectric-dependent PBE0, 6 runs (99 atoms): 342 to 665 s each on 16 vCPUs (AMD EPYC, Intel Xeon).", "melt and quench of the insulator on the channel with PET-MAD, 10 runs (276 atoms): 792 to 3,692 s each on 16 vCPUs (AMD EPYC).", "r²SCAN relaxation of the stack in our DFT code, 10 runs (366 atoms): 374 to 838 s each on 16 vCPUs (AMD EPYC, Intel Xeon)."]}